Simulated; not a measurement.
{"formula": "Sr5Mg2In", "space_group": "Pbam", "property": "Bader charges", "method": {"name": "r²SCAN, with Bader's analysis of the density", "program": "our DFT code", "known_error": "In our tests on over 100 crystals, our DFT code's and VASP's mean charges of an element differed by 0.01 e in the median, and by about 0.3 e at most, in perchlorates, where our DFT code's match a calculation with all the electrons."}, "notes": ["Sites are numbered by element in the order of the structure's list, and are given only where an element's atoms differ by 0.05 e or more.", "A Bader charge is not an oxidation state: in a salt it's usually smaller, and in an alloy it also counts how the atoms share the space.", "Our own script averages the atoms' charges, and gives any maximum of the density on a bond between two like atoms of a non-metal or metalloid to those atoms.", "Electrons between the atoms, as in an electride, count as an atom's unless the density has a maximum there."], "values": {"mean_charges_e": {"Sr": 1.1, "Mg": -1.58, "In": -2.32}, "charges_of_unlike_sites_e": {"Sr1": 1.13, "Sr2": 1.02, "Sr3": 1.15}, "mean_basin_volumes_Å3": {"Sr": 27.7, "Mg": 60.2, "In": 64.9}}, "structure": {"cell": {"a": 7.58, "b": 14.605, "c": 5.853}, "sites": [["Sr", "2a", 0, 0, 0], ["Sr", "4g", 0.1279, 0.2788, 0], ["Sr", "4h", 0.1625, 0.6018, 0.5], ["Mg", "4h", 0.1398, 0.8638, 0.5], ["In", "2c", 0, 0.5, 0]], "relaxed_in": "r²SCAN", "starting_structure": "a calculated one from the Alexandria database"}, "ground_state": {"method": "r²SCAN", "program": "our DFT code", "energy_above_hull_meV_per_atom": 67, "magnetic_order": "none"}, "run_times": {"this_property": ["Our DFT code, r²SCAN single point with Bader charges (16 atoms, 168 k-points): 20 s on 16 vCPUs (AMD EPYC)."]}}